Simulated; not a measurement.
{"formula": "K2SrNb6Cl18", "space_group": "R-3", "property": "elastic stiffness", "method": {"name": "r²SCAN, from the stresses under strains of about 1% with the atoms relaxed, at 0 K", "program": "dft", "known_error": "In our tests of r²SCAN on semiconductors and insulators without moments, the bulk modulus was typically 6% from the measured one (167 crystals), and the shear modulus 4%, mostly too high (57)."}, "notes": ["The constants are the independent ones, in Voigt's notation, with x along a and y in the plane of a and b.", "The first three moduli are a polycrystal's, as Hill's means of Reuss's and Voigt's bounds, and they give the sound speeds and the Debye temperature. The hydrostatic bulk modulus is a single crystal's, in the limit of zero pressure. The minimum conductivity is Cahill's estimate of what vibrations alone would carry in the same solid fully disordered, at high temperature, and isn't the crystal's.", "An elastically stable crystal can still have unstable vibrations.", "The remaining notes are on the crystal's structure and ground state.", "The gap of a halide in r²SCAN is typically 25 to 35% too narrow, by our tests."], "values": {"bulk_modulus_GPa": 23.6, "shear_modulus_GPa": 13.1, "young_modulus_GPa": 33.3, "poisson_ratio": 0.27, "elastically_stable": true, "elastic_constants_GPa": {"C11": 41.8, "C12": 13.8, "C13": 14.2, "C33": 45.1, "C44": 13.8, "C14": -2.5, "C15": -5.0}, "density_g_per_cm3": 3.39, "hydrostatic_bulk_modulus_GPa": 23.6, "bulk_modulus_bounds_GPa": [23.6, 23.6], "shear_modulus_bounds_GPa": [12.2, 14.1], "universal_anisotropy_index": 0.77, "bulk_over_shear_modulus": 1.8, "young_moduli_along_x_y_z_GPa": [31.2, 31.2, 37.8], "linear_compressibilities_along_x_y_z_per_TPa": [14.7, 14.7, 12.9], "longitudinal_sound_speed_km_per_s": 3.48, "transverse_sound_speed_km_per_s": 1.97, "mean_sound_speed_km_per_s": 2.19, "debye_temperature_K": 224, "minimum_lattice_thermal_conductivity_W_per_m_K": 0.49}, "structure": {"cell": {"a": 9.397, "c": 26.126}, "sites": [["K", "6c", 0, 0, 0.2777], ["Sr", "3a", 0, 0, 0], ["Nb", "18f", 0.029, 0.1924, 0.5455], ["Cl", "18f", 0.0341, 0.2255, 0.3917], ["Cl", "18f", 0.0425, 0.2758, 0.937], ["Cl", "18f", 0.0727, 0.248, 0.1667]], "relaxed_in": "r²SCAN", "starting_structure": "a measured one from the Crystallography Open Database"}, "ground_state": {"method": "r²SCAN", "program": "dft", "energy_above_hull_meV_per_atom": 0, "magnetic_order": "none"}, "run_times": {"this_property": ["r²SCAN relaxation in a fixed cell for the elastic constants, 5 runs (27 atoms, 3×3×3 k-mesh): from 11 s (3 steps) to 48 s (4 steps) on 16 vCPUs, summing to 2.2 min."]}}